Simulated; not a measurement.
{"formula": "Ba2ZrS4", "space_group": "I4/mmm", "property": "relaxed structure and ground state", "method": {"name": "optB86b-vdW", "program": "VASP 6.6.1", "in_general": "The crystal is relaxed with density functional theory in VASP, a plane-wave PAW code, using optB86b-vdW, a nonlocal van der Waals functional, with spin. DFT starts from a learned potential's guess (PET-MAD or PET-OMat) where that lies near the starting structure, and from the starting structure too where the guess goes far. A few collinear magnetic orders are tried wherever a moment survives, and the relaxation keeps the starting symmetry unless such an order lowers it. All this is at 0 K, for perfectly ordered crystals, without zero-point energy, spin–orbit coupling or a Hubbard U. VASP gives the energies, forces and stresses, and our own optimiser moves the atoms and the cell, with the stress corrected for the finite cutoff."}, "structure": {"cell": {"a": 4.947, "c": 15.711}, "sites": [["Ba", "4e", 0, 0, 0.3586], ["Zr", "2a", 0, 0, 0], ["S", "4c", 0, 0.5, 0], ["S", "4e", 0, 0, 0.1641]], "relaxed_in": "optB86b-vdW", "starting_structure": "a calculated one from the Materials Project", "before_relaxation": {"space_group": "I4/mmm", "cell": {"a": 4.989, "c": 15.881}, "sites": [["Ba", "4e", 0, 0, 0.3582], ["Zr", "2a", 0, 0, 0], ["S", "4c", 0, 0.5, 0], ["S", "4e", 0, 0, 0.1627]]}}, "values": {"volume_Å3_per_atom": 27.47, "density_g_per_cm3": 4.27, "formation_energy_eV_per_atom": -2.057, "band_gap_eV": 0.58, "least_direct_gap_eV": 0.7, "magnetic_order": "none"}, "notes_on_the_results": {"notes": ["Relaxed Ba₂ZrS₄: space group I4/mmm, 7 atoms in the primitive cell, 27.47 Å³ per atom, 4.27 g/cm³", "Neighbours: Ba has 9 S (1 at 3.06, 4 at 3.32 and 4 at 3.52 Å). Zr has 6 S (4 at 2.47 and 2 at 2.58 Å) [ZrS₆ octahedron]. S1 has 2 Zr at 2.47 Å (180° apart) and 4 Ba at 3.32 Å. S2 has 1 Zr at 2.58 Å and 5 Ba (1 at 3.06 and 4 at 3.52 Å).", "Formation energy: −2.057 eV per atom, from bcc Ba (space group Im-3m), hcp Zr (space group P6_3/mmc) and orthorhombic S₈ (space group Fddd).", "Magnetism: no moments survive from a start with parallel spins.", "Band gap (optB86b-vdW): 0.58 eV, indirect, from the zone-boundary point k = (0.5, 0.5, 0) to Γ. The least direct gap is 0.70 eV, at Γ. Here k is in the reciprocal axes of the conventional cell."]}, "run_times": {"this_calculation": ["VASP, optB86b-vdW single point, 3 runs (7 atoms): from 28 s (32 k-points, spin-polarised, light settings) to 55 s (100 k-points) on 16 vCPUs, summing to 2.2 min.", "The learned potential PET-OMat, finite-difference Hessian to precondition DFT's relaxation (7 atoms): 11 s on 4 vCPUs (AMD EPYC).", "VASP, optB86b-vdW relaxation (7 atoms, 75 k-points, 3 steps): 86 s on 16 vCPUs (AMD EPYC).", "VASP, optB86b-vdW single point with band energies (7 atoms, 100 k-points, bands at 73 k-points): 79 s on 16 vCPUs (AMD EPYC).", "Together these used 80 vCPU-minutes."]}}